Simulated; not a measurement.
{"formula": "GeSi", "space_group": "C2/m", "property": "lattice thermal conductivity", "of": {"temperature_K": 600}, "method": {"name": "the phonons' Boltzmann equation with three-phonon, four-phonon and isotope scattering, and wave-like tunnelling between branches, on forces from r²SCAN", "program": "The DFT code, phono3py 4.13 and FourPhonon 1.3, with our own scripts for the force constants", "known_error": "In our test of r²SCAN near 300 K on 44 crystals that are bonded in three dimensions, it lay typically 13% above single crystals' measured values and 50% above polycrystals', and one in ten was off by a factor of 2."}, "notes": ["Ge and Si are ordered here on sites with like surroundings, over which a real sample may mix them at random. The conductivity is the ordered model's. Scattering by disorder is left out, so the disordered alloy's may be several times lower, above all where it mixes unlike masses.", "The conductivity is a mean over directions, for the perfect lattice as it is at 0 K, whether or not that survives to this temperature.", "The force constants were fitted to the forces in 118 randomly displaced supercells, with Born charges found by perturbation theory with r²SCAN.", "The strongest bonds set the cubic forces' share, which says little of a loosely held atom.", "The carriers' medians are weighted by the heat that each mode carries, and that of the free path needn't be the product of the other two. These medians follow whichever modes still carry the heat, so more scattering can raise them.", "Branches are counted from the lowest at each wavevector.", "The phonons' mesh has 810 wavevectors, and a listed mode's share of the heat is that of all its equivalent wavevectors together. The modes nearest Γ also stand for the longer waves that the mesh misses, so their shares, and those of the lowest frequencies, depend on the mesh.", "Tunnelling between branches is in the conductivity, and is left out of the shares of the heat and of the medians.", "The grains' walls are taken to scatter every phonon. The values by axis within one grain include tunnelling.", "An element's sites are numbered in the order in which the structure lists them.", "Wavevectors q are in the reciprocal axes of the conventional cell.", "The remaining notes are on the crystal's structure and ground state.", "The gap in r²SCAN is typically 20 to 30% too narrow, by our tests."], "caution": "The crystal's structure or ground state is in some doubt; see the notes after the results.", "structure": {"cell": {"a": 17.683, "b": 3.921, "c": 7.574, "beta": 90.63}, "sites": [["Ge", "4i", 0.0582, 0, 0.4116], ["Ge", "4i", 0.2753, 0, 0.7477], ["Ge", "4i", 0.3703, 0, 0.9853], ["Si", "4i", 0.0568, 0, 0.0824], ["Si", "4i", 0.3022, 0, 0.2536], ["Si", "4i", 0.368, 0, 0.521]], "relaxed_in": "r²SCAN", "starting_structure": "a calculated one from the Open Quantum Materials Database"}, "values": {"conductivity_W_per_m_K": 21, "conductivity_by_axis_W_per_m_K": {"a": 16, "b": 27, "c": 19}, "isotopically_pure_conductivity_W_per_m_K": 22, "conductivity_in_100_nm_grains_W_per_m_K": 7.4, "conductivity_by_axis_within_one_100_nm_grain_W_per_m_K": {"a": 5.0, "b": 11, "c": 6.0}, "frequency_below_which_heat_is_carried_in_100_nm_grains_cm-1": {"50%": 86, "90%": 158}, "percent_of_heat_by_the_lowest_three_branches_in_100_nm_grains": 53, "lattice_thermal_diffusivity_mm2_per_s": 11, "isochoric_heat_capacity_MJ_per_m3_K": 1.82, "heat_carriers": {"median_free_path_nm": 270, "median_speed_km_per_s": 3.3, "median_lifetime_ps": 68, "percent_of_heat_capacity_that_carries_half_the_heat": 0.51}, "frequency_below_which_heat_is_carried_cm-1": {"50%": 54, "90%": 118}, "percent_of_heat_by_frequency_cm-1": {"0 to 20": 7, "20 to 40": 28, "40 to 60": 22, "60 to 80": 19, "80 to 100": 9, "100 to 120": 6, "120 to 140": 4, "140 to 160": 2, "over 160": 4}, "percent_of_heat_by_branch": {"1": 34, "2": 25, "3": 21, "4": 2, "5": 2, "6": 2, "7 to 36": 13}, "modes_that_carry_the_most_heat": [{"branch": 1, "at": "q = (0, 0, 1/9)", "equivalent_wavevectors": 2, "frequency_cm-1": 16, "speed_km_per_s": 3.3, "lifetime_ps": 1200, "percent_of_heat": 3.5}, {"branch": 1, "at": "q = (0, 1/15, 0)", "equivalent_wavevectors": 2, "frequency_cm-1": 18, "speed_km_per_s": 3.2, "lifetime_ps": 770, "percent_of_heat": 2.9}, {"branch": 3, "at": "q = (0, 1/15, 1/9)", "equivalent_wavevectors": 4, "frequency_cm-1": 45, "speed_km_per_s": 5.9, "lifetime_ps": 130, "percent_of_heat": 2.5}, {"branch": 3, "at": "q = (0, 1/15, 0)", "equivalent_wavevectors": 2, "frequency_cm-1": 37, "speed_km_per_s": 6.3, "lifetime_ps": 140, "percent_of_heat": 2.0}, {"branch": 1, "at": "q = (1/3, 1/15, 0)", "equivalent_wavevectors": 4, "frequency_cm-1": 29, "speed_km_per_s": 3.4, "lifetime_ps": 280, "percent_of_heat": 2.0}, {"branch": 2, "at": "q = (0, 1/15, 0)", "equivalent_wavevectors": 2, "frequency_cm-1": 22, "speed_km_per_s": 4.0, "lifetime_ps": 350, "percent_of_heat": 1.9}, {"branch": 3, "at": "q = (0, 0, 1/9)", "equivalent_wavevectors": 2, "frequency_cm-1": 32, "speed_km_per_s": 6.3, "lifetime_ps": 170, "percent_of_heat": 1.9}, {"branch": 1, "at": "q = (1/3, 0, 0)", "equivalent_wavevectors": 2, "frequency_cm-1": 23, "speed_km_per_s": 3.6, "lifetime_ps": 340, "percent_of_heat": 1.8}], "heat_capacity_weighted_anharmonic_linewidth_percent_of_frequency": 0.97, "cubic_forces_at_classical_thermal_displacements_percent_of_harmonic": 21, "four_phonon_percent_of_heat_carrying_phonons_scattering": 10, "tunnelling_percent_of_conductivity": 1}, "ground_state": {"method": "r²SCAN", "program": "dft", "energy_above_hull_meV_per_atom": 54, "magnetic_order": "none"}, "notes_on_the_results": {"notes": ["The conductivity would be 12% higher without four-phonon scattering, and 1% lower in the relaxation-time approximation.", "Our own correction for the longest sound waves, which phono3py's mesh samples poorly, gives 15% of the conductivity.", "By the fitted force constants, the lowest optical mode at Γ is 86 cm⁻¹, moving the atoms mostly along b, with 73% of its kinetic energy on Ge (30% on Ge1 and 22% on Ge2) and 27% on Si (10% on Si2); and the lowest mode of the waves that double the cell, at the zone-boundary point q = (1, 0, 0), is 57 cm⁻¹, moving the atoms mostly along b, with 73% of its kinetic energy on Ge (32% on Ge2 and 21% on Ge3) and 27% on Si (13% on Si2). A mode can be low because its atoms are heavy, so these shares needn't show which atom is held most loosely.", "A separate calculation of its harmonic spectrum, by frozen waves, found no imaginary mode at its own wavevectors.", "The remaining notes are on the crystal's structure and ground state.", "Another structure of this formula, one from the Materials Project in space group P2_1, lies 46 meV per atom below the crystal."]}, "run_times": {"this_property": ["Drawing of randomly displaced supercells: 2 s on 4 vCPUs (AMD EPYC).", "r²SCAN single point, 98 runs: from 4 s (36 atoms, 10 k-points) to 56 s (60 atoms, 18 k-points) on 16 vCPUs, summing to 22 min.", "r²SCAN single point, 24 runs: from 20 s (48 atoms, 5 k-points) to 49 s (36 atoms, 2×2×2 k-mesh) on 4 vCPUs (Intel Xeon), summing to 11 min.", "r²SCAN DFPT permittivity and Born charges with their ground state (12 atoms, 80 k-points, 560-point k-mesh for the density and further k-points of its own for the field's response): 5.9 min on 16 vCPUs (Intel Xeon).", "phono3py and FourPhonon, phonon Boltzmann transport with three-phonon scattering and randomly sampled four-phonon processes, after a fit of force constants to given forces (12 atoms, 810 three-phonon q-points): 6.0 min on 16 vCPUs (AMD EPYC).", "Together these used 9.9 vCPU-hours."]}}